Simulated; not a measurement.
{"material": "amorphous SiO₂/largely crystalline HfO₂ with an oxide layer of 50% Po and 50% Zr", "family": "dipole layers between amorphous silica and largely crystalline hafnia", "design": {"dopant": "Zr", "codopant": "Po", "share": 50}, "added_cations_1e14_per_cm2": {"Po": 3.63, "Zr": 3.63}, "method": "Learned potentials made this structure. NEP89 quenched the two films, and PET-MAD relaxed them, and then, with every mass set to 25 u, melted the middle of the stack at 5000 K, held it at 3200 K for 4.5 ps, cooled it to 1400 K in 9 ps and then to 100 K, and relaxed it. r²SCAN at 500 eV (PAW, Γ point, dipole correction) then relaxed it for up to 12 steps, towards 0.12 eV/Å. Atoms tagged 0 stayed where the potentials put them, and those tagged 2 moved as one body. The undoped stacks' and crystalline oxides' values were calculated beforehand in the DFT code, with the same PAW files. A threshold shift is the vacuum step of a blank, which is the same stack with a layer of HfO₂, less this stack's.", "check_against_measurements": "This method missed its check: for six elements, differences between mean shifts were 0.32 V off, where 0.25 was allowed and predicting no change gives 0.44. That supports a large change's direction, and not its size. The other quantities are unchecked. No measured shift was compared for Po. No measured shift was compared for Zr.", "limits": "There is no silicon channel, gate metal or fixed charge, and the layer was put at the interface by hand. The potentials have no explicit long-range electrostatics. PET-MAD's energies favour large dipoles more than r²SCAN's do, so it probably exaggerates differences between layers. The slab's free faces can set its gap. The melt's height is fixed by an assumed volume for each oxide, which the added thickness mostly repeats.", "note": "This is one small glass. Its step scatters from glass to glass by 0.6 to 1.2 V, depending on the layer, so only the mean of many is a prediction. A state's shares are as the DFT code divides it among the atoms, and another division would give other shares.", "zero_of_the_shifts": "The blank only adds HfO₂ to HfO₂, which should shift nothing, yet its vacuum step lies 0.26 ± 0.05 V from that of the stack with no layer, for an unknown cause. So the zero of these shifts is unsure by about that much, and those from the blank were mostly more negative than the measured ones.", "threshold_shift_of_all_cells_V": {"mean": -0.656, "standard_error": 0.065, "cells": 125, "mean_from_the_stack_with_no_layer": -0.385}, "r2SCAN": {"vacuum_step_hafnia_less_silica_eV": -1.27, "slab_gap_eV": 3.789, "highest_filled_state_shares": {"O": 0.87, "Si": 0.02, "Hf": 0.02, "Zr": 0.0, "Po": 0.09}, "lowest_empty_state_shares": {"O": 0.47, "Si": 0.01, "Hf": 0.06, "Zr": 0.12, "Po": 0.34}, "threshold_shift_V": -0.338, "largest_force_left_eV_per_angstrom": 0.239, "dopants": {"Po": {"effective_coordination_number": 3.7, "oxygen_bond_angstrom": 2.074, "share_of_its_oxygens_on_Si": 0.44, "share_of_its_oxygens_on_Hf": 0.31}, "Zr": {"effective_coordination_number": 4.89, "oxygen_bond_angstrom": 2.063, "share_of_its_oxygens_on_Si": 0.39, "share_of_its_oxygens_on_Hf": 0.5}}, "Si_O_Si_bridges": 38, "oxygens_on_one_Si": 20, "O_O_bonds": 0}, "structure_from_the_learned_potentials": {"cell_angstrom": [10.5, 10.5, 29.0], "elements": "O O O Si O Si O Si O O O Si Si O Si O Si O O Si O O O Si Si O O O Si Si O Si O Si O Si O Si O Si O O Si O Si O O O O Si O O O O O O O O O O Si O Si O Si O O O O O Si O Hf Hf O Hf O O O O O O Hf O Hf Hf O Hf O Hf O O O O O Hf Hf Hf O O Hf O Hf O O O O Hf Hf O O O Hf O O O Hf O O Hf O O O Hf O O O O O O Hf O Hf O O O Hf O O Hf O O Hf O O Zr O O Po Po Po O O O O O Zr Zr O Zr Po O O O O O O O", "tags": "111010011010001111101001000000111001010101100100101101010011110010001110222112122122121111221112111212121121212122121122212221212111212212121221111111111111111111111111", "positions_angstrom": [[2.658, 5.901, 9.855], [5.611, 0.974, 16.277], [4.496, 0.361, 9.643], [3.048, 6.274, 8.286], [5.076, 5.302, 9.453], [3.704, 4.766, 5.82], [3.866, 1.414, 7.331], [4.359, 0.312, 11.251], [8.242, 2.11, 15.382], [5.513, 8.206, 5.206], [7.528, 8.155, 12.32], [8.765, 9.824, 6.139], [5.03, 0.634, 8.148], [2.208, 0.648, 5.382], [7.834, 2.864, 16.742], [5.356, 9.559, 11.687], [5.543, 6.795, 8.843], [7.536, 9.778, 10.242], [8.632, 1.494, 9.624], [8.962, 6.721, 6.33], [3.601, 4.548, 16.058], [8.94, 5.704, 7.609], [10.147, 10.12, 5.294], [2.197, 4.482, 15.259], [7.987, 1.631, 8.125], [7.657, 6.452, 5.359], [0.04, 3.918, 8.767], [5.44, 9.821, 7.256], [5.764, 9.775, 5.649], [8.961, 4.293, 8.406], [2.844, 10.281, 11.742], [6.67, 8.734, 11.101], [2.021, 9.135, 9.567], [3.611, 1.467, 5.731], [2.461, 5.691, 5.218], [8.008, 8.571, 13.849], [8.666, 0.412, 7.328], [8.959, 0.036, 10.266], [1.766, 6.825, 7.464], [0.99, 10.248, 8.927], [6.324, 6.992, 7.403], [8.159, 4.409, 9.794], [3.717, 4.625, 10.22], [6.371, 1.542, 8.198], [6.106, 6.777, 5.798], [1.789, 5.839, 14.454], [8.414, 3.063, 7.476], [5.112, 5.533, 5.395], [10.04, 9.741, 9.406], [1.471, 6.856, 5.855], [6.205, 7.57, 10.084], [6.699, 8.269, 14.77], [4.819, 0.511, 5.054], [3.262, 8.19, 14.544], [8.879, 8.308, 6.735], [5.204, 3.363, 14.063], [3.632, 4.993, 7.441], [3.628, 3.132, 5.408], [5.132, 5.898, 13.634], [1.192, 1.351, 9.136], [9.069, 0.83, 13.048], [9.367, 3.343, 17.176], [1.202, 9.896, 5.801], [1.726, 8.403, 5.321], [5.386, 4.487, 12.888], [1.096, 9.805, 7.405], [4.09, 7.516, 8.484], [7.354, 10.024, 5.322], [0.623, 2.843, 11.257], [2.72, 3.426, 9.701], [1.079, 2.935, 9.707], [10.402, 6.494, 5.588], [4.085, 9.534, 23.512], [9.342, 9.529, 23.524], [5.232, 0.781, 23.946], [3.143, 9.61, 19.81], [1.85, 3.122, 14.321], [0.305, 2.529, 22.127], [9.502, 4.204, 13.94], [5.557, 6.033, 22.127], [5.228, 4.284, 23.941], [1.578, 7.856, 20.248], [4.081, 6.03, 23.511], [8.088, 2.529, 21.941], [8.33, 9.581, 19.777], [1.423, 0.781, 22.409], [3.535, 0.981, 14.526], [0.398, 4.462, 18.333], [1.686, 4.378, 20.27], [8.18, 5.962, 19.732], [0.308, 9.53, 22.129], [8.083, 6.032, 21.94], [1.514, 2.605, 18.498], [6.638, 6.007, 18.438], [4.455, 9.585, 18.152], [1.418, 7.78, 22.405], [5.074, 4.631, 17.465], [3.144, 2.721, 19.669], [6.905, 7.824, 20.286], [2.792, 0.786, 23.885], [0.525, 0.719, 18.588], [10.485, 7.775, 23.939], [2.836, 6.129, 19.872], [5.227, 7.781, 23.943], [1.658, 6.132, 18.262], [9.767, 9.565, 18.294], [8.046, 0.781, 23.902], [10.207, 2.939, 15.205], [4.082, 2.53, 23.514], [4.157, 0.897, 19.88], [2.83, 6.027, 21.922], [9.432, 4.15, 19.748], [1.419, 4.279, 22.407], [2.836, 9.542, 21.924], [6.866, 0.81, 20.26], [5.563, 9.534, 22.132], [8.126, 2.584, 19.907], [8.073, 2.016, 12.506], [2.788, 4.282, 23.88], [9.34, 2.526, 23.524], [0.303, 6.028, 22.124], [9.361, 7.767, 19.991], [8.042, 7.781, 23.897], [6.673, 4.281, 22.423], [10.484, 4.278, 23.942], [6.702, 3.984, 16.561], [2.835, 2.528, 21.923], [4.09, 4.696, 19.303], [2.788, 7.783, 23.875], [1.681, 0.681, 20.284], [0.305, 7.81, 18.522], [8.207, 10.222, 13.862], [9.337, 6.027, 23.523], [0.837, 0.904, 16.521], [8.041, 4.28, 23.897], [8.092, 9.538, 21.941], [5.622, 0.797, 18.345], [10.489, 0.778, 23.944], [0.953, 4.251, 16.31], [6.677, 0.782, 22.426], [9.627, 6.13, 18.158], [5.562, 2.531, 22.133], [6.672, 7.782, 22.424], [0.975, 8.276, 16.251], [1.427, 9.999, 14.125], [0.949, 7.644, 14.291], [4.865, 6.79, 16.903], [7.38, 2.007, 18.063], [2.265, 9.946, 16.051], [5.58, 1.367, 14.311], [2.693, 8.208, 11.206], [4.156, 7.711, 19.839], [9.446, 1.012, 19.826], [6.972, 9.522, 18.293], [9.421, 7.864, 14.187], [4.18, 4.436, 11.742], [4.938, 7.291, 14.969], [2.043, 1.305, 13.242], [10.397, 1.474, 13.733], [5.736, 7.893, 18.547], [8.8, 3.895, 11.905], [6.84, 4.473, 12.213], [4.364, 1.632, 12.125], [9.636, 0.085, 11.725], [4.607, 2.644, 18.166], [1.788, 9.566, 18.326], [1.063, 7.849, 12.206], [6.968, 4.225, 20.35]]}, "structure_after_r2SCAN": {"cell_angstrom": [10.5, 10.5, 29.0], "elements": "O O O Si O Si O Si O O O Si Si O Si O Si O O Si O O O Si Si O O O Si Si O Si O Si O Si O Si O Si O O Si O Si O O O O Si O O O O O O O O O O Si O Si O Si O O O O O Si O Hf Hf O Hf O O O O O O Hf O Hf Hf O Hf O Hf O O O O O Hf Hf Hf O O Hf O Hf O O O O Hf Hf O O O Hf O O O Hf O O Hf O O O Hf O O O O O O Hf O Hf O O O Hf O O Hf O O Hf O O Zr O O Po Po Po O O O O O Zr Zr O Zr Po O O O O O O O", "tags": "111010011010001111101001000000111001010101100100101101010011110010001110222112122122121111221112111212121121212122121122212221212111212212121221111111111111111111111111", "positions_angstrom": [[2.621, 5.874, 9.811], [4.863, 1.754, 16.176], [4.449, 0.385, 9.601], [3.048, 6.274, 8.286], [5.071, 5.3, 9.448], [3.704, 4.766, 5.82], [3.866, 1.414, 7.331], [4.418, 0.454, 11.209], [7.721, 2.835, 15.302], [5.513, 8.206, 5.206], [7.368, 8.337, 12.357], [8.765, 9.824, 6.139], [5.03, 0.634, 8.148], [2.208, 0.648, 5.382], [7.289, 3.73, 16.564], [5.174, 9.507, 11.579], [5.532, 6.799, 8.833], [7.462, 9.845, 10.234], [8.611, 1.56, 9.626], [8.962, 6.721, 6.33], [3.188, 5.416, 15.733], [8.94, 5.704, 7.609], [10.147, 10.12, 5.294], [1.712, 5.185, 15.069], [7.987, 1.631, 8.125], [7.657, 6.452, 5.359], [0.04, 3.918, 8.767], [5.44, 9.821, 7.256], [5.764, 9.775, 5.649], [8.961, 4.293, 8.406], [2.864, 10.695, 11.778], [6.558, 8.785, 11.048], [2.046, 9.321, 9.695], [3.611, 1.467, 5.731], [2.461, 5.691, 5.218], [7.555, 8.941, 13.872], [8.666, 0.412, 7.328], [8.884, 0.114, 10.306], [1.766, 6.825, 7.464], [0.979, 10.27, 8.932], [6.324, 6.992, 7.403], [8.097, 4.48, 9.744], [3.672, 4.64, 10.131], [6.371, 1.542, 8.198], [6.106, 6.777, 5.798], [1.296, 6.524, 14.249], [8.414, 3.063, 7.476], [5.112, 5.533, 5.395], [10.038, 9.826, 9.538], [1.471, 6.856, 5.855], [6.252, 7.563, 10.051], [6.17, 8.64, 14.666], [4.819, 0.511, 5.054], [2.942, 8.714, 13.916], [8.879, 8.308, 6.735], [5.084, 3.847, 14.002], [3.632, 4.993, 7.441], [3.628, 3.132, 5.408], [4.72, 6.351, 13.3], [1.129, 1.398, 9.012], [8.623, 1.199, 13.012], [8.844, 4.156, 17.027], [1.202, 9.896, 5.801], [1.726, 8.403, 5.321], [5.134, 4.89, 12.768], [1.096, 9.805, 7.405], [4.09, 7.516, 8.484], [7.354, 10.024, 5.322], [0.865, 2.767, 11.23], [2.75, 3.4, 9.566], [1.142, 2.927, 9.607], [10.402, 6.494, 5.588], [3.438, 10.492, 23.305], [8.695, 10.488, 23.317], [4.585, 1.74, 23.739], [2.509, 10.533, 19.627], [1.333, 3.789, 14.194], [-0.342, 3.488, 21.92], [9.07, 4.78, 13.802], [4.91, 6.991, 21.92], [4.581, 5.242, 23.734], [0.959, 8.815, 20.018], [3.434, 6.989, 23.304], [7.441, 3.488, 21.734], [7.698, 10.522, 19.567], [0.776, 1.74, 22.202], [3.112, 1.733, 14.088], [-0.183, 5.383, 18.156], [1.056, 5.328, 20.05], [7.574, 6.9, 19.534], [-0.339, 10.489, 21.922], [7.436, 6.991, 21.733], [0.944, 3.506, 18.331], [6.048, 6.933, 18.225], [3.814, 10.487, 17.991], [0.77, 8.738, 22.198], [4.574, 5.525, 17.341], [2.561, 3.684, 19.495], [6.274, 8.769, 20.063], [2.144, 1.744, 23.678], [-0.098, 1.676, 18.419], [9.838, 8.734, 23.732], [2.223, 7.077, 19.67], [4.58, 8.74, 23.735], [1.052, 7.055, 18.055], [9.172, 10.499, 18.084], [7.399, 1.74, 23.695], [9.753, 3.562, 15.153], [3.435, 3.489, 23.307], [3.49, 1.837, 19.68], [2.184, 6.986, 21.715], [8.814, 5.085, 19.543], [0.772, 5.238, 22.2], [2.189, 10.5, 21.717], [6.24, 1.744, 20.064], [4.916, 10.492, 21.925], [7.495, 3.533, 19.717], [7.619, 2.33, 12.408], [2.141, 5.241, 23.673], [8.692, 3.485, 23.317], [-0.344, 6.986, 21.917], [8.739, 8.706, 19.775], [7.395, 8.74, 23.69], [6.026, 5.24, 22.216], [9.838, 5.236, 23.734], [6.211, 4.909, 16.386], [2.188, 3.487, 21.716], [3.483, 5.644, 19.124], [2.142, 8.742, 23.667], [1.002, 1.562, 20.094], [-0.312, 8.727, 18.322], [7.74, 10.606, 13.832], [8.69, 6.986, 23.316], [0.308, 1.796, 16.285], [7.394, 5.239, 23.69], [7.444, 10.497, 21.734], [4.996, 1.706, 18.167], [9.842, 1.737, 23.737], [0.498, 4.997, 16.167], [6.03, 1.741, 22.219], [9.031, 7.043, 17.959], [4.915, 3.49, 21.926], [6.025, 8.741, 22.217], [0.624, 9.082, 16.12], [0.947, 10.611, 13.995], [0.444, 8.334, 14.187], [4.195, 7.63, 16.743], [6.76, 2.918, 17.878], [1.725, 10.829, 15.919], [5.186, 1.85, 14.183], [2.508, 8.642, 11.556], [3.54, 8.633, 19.646], [8.813, 1.954, 19.616], [6.355, 10.439, 18.079], [8.96, 8.334, 14.385], [3.995, 4.435, 11.682], [4.376, 7.675, 14.722], [1.434, 1.95, 13.021], [9.849, 2.06, 13.666], [5.103, 8.815, 18.327], [8.408, 4.178, 11.881], [6.603, 5.003, 12.086], [4.972, 1.738, 11.908], [9.365, 0.371, 11.826], [4.043, 3.6, 18.014], [1.194, 10.555, 18.086], [0.653, 8.544, 12.17], [6.328, 5.17, 20.121]]}, "run_times": ["melt and quench of 2 cells with the learned potential PET-MAD, 64 runs (168 atoms): 2,238 to 5,325 s each on 4 vCPUs (AMD EPYC, Intel Xeon).", "r²SCAN relaxation, 127 runs (168 atoms): 553 to 5,381 s each on 16 vCPUs (AMD EPYC, Intel Xeon).", "HSE06 single point, 4 runs (168 atoms): 785 to 1,457 s each on 16 vCPUs (AMD EPYC, Intel Xeon)."]}